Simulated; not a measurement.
{"formula": "SrB3O4(OH)3", "space_group": "P2_1/c", "property": "electric field gradients and quadrupole couplings", "method": {"name": "r²SCAN", "program": "dft", "known_error": "In our tests on 74 crystals, 83 quadrupole couplings of various elements lay typically 10% from the measured ones, and within 25% four times in five, though small ones can be far off."}, "notes": ["The gradients are for atoms at rest. Vzz is the tensor's principal value of largest size. A coupling is the size of eQVzz/h, for the isotope's tabulated quadrupole moment Q (Stone, IAEA, INDC(NDS)-0833, 2021). A site's number counts its element's sites in the structure's order.", "Our tests had no ²H. Where water or a CH₃, NH₃ or NH₄ group turns, a measured coupling is an average, and can be far smaller.", "The remaining notes are on the crystal's structure and ground state.", "The gap in r²SCAN is typically 20 to 30% too narrow, by our tests."], "caution": "Some of these results are doubtful; see the notes after them.", "values": {"sites": {"Sr": {"Vzz_1e21_V_per_m2": -5.12, "asymmetry": 0.63, "isotope": "87Sr", "quadrupole_coupling_size_MHz": 37.7, "highest_NQR_line_MHz": 6.08}, "H1": {"Vzz_1e21_V_per_m2": 2.86, "asymmetry": 0.06, "isotope": "2H", "quadrupole_coupling_size_MHz": 0.198, "highest_NQR_line_MHz": 0.152}, "H2": {"Vzz_1e21_V_per_m2": 4.16, "asymmetry": 0.06, "isotope": "2H", "quadrupole_coupling_size_MHz": 0.288, "highest_NQR_line_MHz": 0.22}, "H3": {"Vzz_1e21_V_per_m2": 3.17, "asymmetry": 0.11, "isotope": "2H", "quadrupole_coupling_size_MHz": 0.219, "highest_NQR_line_MHz": 0.17}, "B1": {"Vzz_1e21_V_per_m2": 0.32, "asymmetry": 0.26, "Vzz_axis": "at 77° to its shortest bond (to O)", "isotope": "11B", "quadrupole_coupling_size_MHz": 0.316, "highest_NQR_line_MHz": 0.16}, "B2": {"Vzz_1e21_V_per_m2": -0.34, "asymmetry": 0.35, "Vzz_axis": "at 33° to its shortest bond (to O)", "isotope": "11B", "quadrupole_coupling_size_MHz": 0.334, "highest_NQR_line_MHz": 0.17}, "B3": {"Vzz_1e21_V_per_m2": 2.55, "asymmetry": 0.08, "Vzz_axis": "at 90° to its shortest bond (to O)", "isotope": "11B", "quadrupole_coupling_size_MHz": 2.5, "highest_NQR_line_MHz": 1.25}, "O1": {"Vzz_1e21_V_per_m2": 10.1, "asymmetry": 0.77, "isotope": "17O", "quadrupole_coupling_size_MHz": 6.26, "highest_NQR_line_MHz": 1.72}, "O2": {"Vzz_1e21_V_per_m2": 8.94, "asymmetry": 0.65, "isotope": "17O", "quadrupole_coupling_size_MHz": 5.53, "highest_NQR_line_MHz": 1.55}, "O3": {"Vzz_1e21_V_per_m2": 12.5, "asymmetry": 0.69, "isotope": "17O", "quadrupole_coupling_size_MHz": 7.76, "highest_NQR_line_MHz": 2.16}, "O4": {"Vzz_1e21_V_per_m2": 10.4, "asymmetry": 0.9, "isotope": "17O", "quadrupole_coupling_size_MHz": 6.44, "highest_NQR_line_MHz": 1.73}, "O5": {"Vzz_1e21_V_per_m2": 8.54, "asymmetry": 0.27, "isotope": "17O", "quadrupole_coupling_size_MHz": 5.29, "highest_NQR_line_MHz": 1.56}, "O6": {"Vzz_1e21_V_per_m2": 8.73, "asymmetry": 0.53, "isotope": "17O", "quadrupole_coupling_size_MHz": 5.4, "highest_NQR_line_MHz": 1.55}, "O7": {"Vzz_1e21_V_per_m2": 8.38, "asymmetry": 0.44, "isotope": "17O", "quadrupole_coupling_size_MHz": 5.19, "highest_NQR_line_MHz": 1.5}}}, "structure": {"cell": {"a": 7.399, "b": 8.224, "c": 8.693, "beta": 98.4}, "sites": [["Sr", "4e", 0.0718, 0.2128, 0.3892], ["H", "4e", 0.153, 0.6193, 0.4245], ["H", "4e", 0.3231, 0.5513, 0.1042], ["H", "4e", 0.36, 0.0442, 0.9434], ["B", "4e", 0.2321, 0.6489, 0.885], ["B", "4e", 0.3202, 0.0341, 0.1718], ["B", "4e", 0.4806, 0.1923, 0.7144], ["O", "4e", 0.0933, 0.7207, 0.3807], ["O", "4e", 0.181, 0.5489, 0.7463], ["O", "4e", 0.214, 0.5476, 0.0282], ["O", "4e", 0.2565, 0.0452, 0.0031], ["O", "4e", 0.3425, 0.2032, 0.2374], ["O", "4e", 0.4109, 0.7215, 0.8957], ["O", "4e", 0.4969, 0.5526, 0.6977]], "relaxed_in": "r²SCAN", "starting_structure": "a guess, made by putting other elements into another crystal's structure, and relaxing or resizing it with learned potentials"}, "ground_state": {"method": "r²SCAN", "program": "dft", "energy_above_hull_meV_per_atom": 0, "magnetic_order": "none"}, "notes_on_the_results": {"notes": ["By Löwdin's projections, B1's p orbital along the axis of Vzz holds 0.58 electrons, and the two across it 0.58 each on average; B2's p orbital along the axis of Vzz holds 0.58 electrons, and the two across it 0.58 each on average; B3's p orbital along the axis of Vzz holds 0.53 electrons, and the two across it 0.62 each on average. These counts move charge from anions to cations, so they compare only between sites with like neighbours, and to about 0.03 electron. In our tests an imbalance of under 0.2 electron followed the gradient poorly.", "Where the asymmetry is near 1, Vzz's sign and axis say little."]}, "run_times": {"this_property": ["r²SCAN single point with electric field gradients (56 atoms, 80 k-points): 38 s on 16 vCPUs (Intel Xeon).", "r²SCAN single point (56 atoms, 80 k-points): 13 s on 16 vCPUs (AMD EPYC).", "Together these used 14 vCPU-minutes."]}}